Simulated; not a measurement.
{"formula": "C17H13FO2", "space_group": "P-1", "property": "relaxed structure and formation energy", "method": {"name": "r²SCAN+rVV10", "program": "dft", "known_error": "On molecular and organic crystals with hydrogen in our tests, none with a Hubbard U, it put 14 formation energies 0.1 eV per atom below their measured enthalpies, and made volumes 5% too small, on average. Its competing phases and elements may have used any of our builds. Put on one zero, their energies agreed within 0.13 meV per atom in nine of ten, but about one magnetic run in fifty ended in another state."}, "notes": ["The hull is built from a list of measured and predicted phases of these elements, in the same method. Most of those were relaxed by a learned potential and then loosely by DFT, which in a few left the potential's cell as it was.", "The formation energy leaves out zero-point energy, which matters with so much hydrogen.", "The cohesive energy is relative to free atoms, and not to free molecules.", "An organic compound can lie far above the hull and still keep, since its bonds change only over high barriers.", "The groups are judged by their atoms' distances, and leave out bonds to metals.", "A label such as C1 counts that element's sites, in the structure's order.", "The formation energy is relative to graphite, H₂ molecules, O₂ molecules and F₂ molecules.", "Our list of phases has no other structure of this formula, so none was compared.", "In a crystal of molecules, the gap in r²SCAN+rVV10 was typically 35 to 45% narrower than by G₀W₀ in our tests."], "values": {"formation_energy_eV_per_atom": -0.171, "energy_above_hull_meV_per_atom": 211, "cohesive_energy_eV_per_atom": 5.26, "band_gap_eV": 2.7, "gap_is_direct": false, "least_direct_gap_eV": 2.72, "density_g_per_cm3": 1.47, "volume_Å3_per_atom": 9.17, "magnetic_order": "none", "covalent_groups_of_non_metals_per_formula_unit": {"C17H13FO2": 1}, "dimensions_of_bonding": 0, "is_polar": false, "nearest_neighbours_Å": {"H–O": 0.97, "C–H": 1.08, "C–F": 1.35, "C–O": 1.36, "C–C": 1.37}, "neighbours": {"C1, C2, C4 and C8": "3 C at 1.38 to 1.48 Å", "C3 and C7": "1 O at 1.36 to 1.37 Å and 2 C at 1.38 to 1.41 Å", "C5, C6, C9, C10, C11, C12, C14, C15 and C17": "1 H at 1.08 to 1.09 Å and 2 C at 1.37 to 1.41 Å (C–C–C 118 to 121°)", "C13": "1 F at 1.35 Å and 2 C at 1.38 Å", "C16": "3 H at 1.09 Å and 1 O at 1.43 Å", "H1, H2, H4, H5, H6, H7, H8, H9, H10, H11, H12 and H13": "1 C at 1.08 to 1.09 Å", "H3": "1 O at 0.97 Å, facing 1 O at 2.09 Å (O–H···O 131°)", "O1": "2 C at 1.37 and 1.43 Å (117° apart)", "O2": "1 H at 0.97 Å and 1 C at 1.36 Å", "F": "1 C at 1.35 Å"}, "lowest_mixture_of_other_formulas": [{"formula": "C", "share_of_atoms": 0.455}, {"formula": "CH4", "space_group": "I-43m", "share_of_atoms": 0.303, "formation_energy_eV_per_atom": -0.258, "structure_is_from": "the Materials Project"}, {"formula": "(H3O)F", "space_group": "Pnma", "share_of_atoms": 0.151, "formation_energy_eV_per_atom": -1.363, "structure_is_from": "the Materials Project"}, {"formula": "H2O", "space_group": "R-3", "share_of_atoms": 0.091, "formation_energy_eV_per_atom": -1.067, "structure_is_from": "the Materials Project"}], "energy_above_that_mixture_meV_per_atom": 211}, "structure": {"cell": {"a": 6.564, "b": 7.825, "c": 12.097, "alpha": 84.03, "beta": 80.85, "gamma": 81.72}, "sites": [["C", "2i", 0.0132, 0.4885, 0.2787], ["C", "2i", 0.0428, 0.7501, 0.8361], ["C", "2i", 0.0805, 0.7153, 0.3888], ["C", "2i", 0.0865, 0.3753, 0.1913], ["C", "2i", 0.0889, 0.747, 0.9454], ["C", "2i", 0.1149, 0.8776, 0.7555], ["C", "2i", 0.1189, 0.2799, 0.5528], ["C", "2i", 0.149, 0.604, 0.3019], ["C", "2i", 0.1885, 0.5039, 0.6591], ["C", "2i", 0.2065, 0.8654, 0.9739], ["C", "2i", 0.2298, -0.0012, 0.783], ["C", "2i", 0.254, 0.3895, 0.5776], ["C", "2i", 0.2742, 0.9889, 0.8916], ["C", "2i", 0.2818, 0.3832, 0.1301], ["C", "2i", 0.3479, 0.6072, 0.2373], ["C", "2i", 0.3638, 0.1707, 0.4002], ["C", "2i", 0.412, 0.4993, 0.1526], ["H", "2i", 0.0327, 0.6501, 1.0093], ["H", "2i", 0.0762, 0.8836, 0.6712], ["H", "2i", 0.1444, 0.8999, 0.4643], ["H", "2i", 0.2421, 0.8637, 0.0584], ["H", "2i", 0.2817, 0.1014, 0.7224], ["H", "2i", 0.2956, 0.586, 0.6779], ["H", "2i", 0.3365, 0.2957, 0.0647], ["H", "2i", 0.3679, 0.3018, 0.36], ["H", "2i", 0.3668, 0.0805, 0.3375], ["H", "2i", 0.4121, 0.3818, 0.5341], ["H", "2i", 0.4477, 0.6962, 0.2552], ["H", "2i", 0.4352, 0.4986, 0.8967], ["H", "2i", 0.4969, 0.1337, 0.4457], ["O", "2i", 0.1721, 0.1598, 0.4747], ["O", "2i", 0.2157, 0.8182, 0.4115], ["F", "2i", 0.3846, 0.1081, 0.918]], "relaxed_in": "r²SCAN+rVV10", "before_relaxation": {"source": "a measured one from the Crystallography Open Database", "space_group": "P-1", "cell": {"a": 6.702, "b": 7.937, "c": 12.17, "alpha": 85.33, "beta": 80.53, "gamma": 82.52}, "sites": [["C", "2i", 0.0138, 0.4887, 0.2776], ["C", "2i", 0.0408, 0.7508, 0.8373], ["C", "2i", 0.0769, 0.7133, 0.3899], ["C", "2i", 0.0874, 0.3751, 0.1902], ["C", "2i", 0.0959, 0.7457, 0.9431], ["C", "2i", 0.1017, 0.8805, 0.7591], ["C", "2i", 0.1193, 0.2812, 0.5533], ["C", "2i", 0.1463, 0.6028, 0.3027], ["C", "2i", 0.1857, 0.5036, 0.6612], ["C", "2i", 0.2124, 0.8641, 0.9706], ["C", "2i", 0.2156, 0.0009, 0.7857], ["C", "2i", 0.2514, 0.3904, 0.5798], ["C", "2i", 0.2694, 0.9885, 0.8906], ["C", "2i", 0.2797, 0.3824, 0.1304], ["C", "2i", 0.3437, 0.6051, 0.2389], ["C", "2i", 0.3629, 0.1701, 0.4009], ["C", "2i", 0.4072, 0.4981, 0.1545], ["H", "2i", 0.0531, 0.6596, 0.9976], ["H", "2i", 0.0646, 0.8863, 0.6868], ["H", "2i", 0.1506, 0.8838, 0.4614], ["H", "2i", 0.2514, 0.8591, 0.0425], ["H", "2i", 0.2556, 0.0897, 0.7328], ["H", "2i", 0.2758, 0.5783, 0.6768], ["H", "2i", 0.3273, 0.3081, 0.0718], ["H", "2i", 0.3664, 0.2858, 0.3663], ["H", "2i", 0.3752, 0.0893, 0.3427], ["H", "2i", 0.387, 0.3857, 0.541], ["H", "2i", 0.4316, 0.6814, 0.255], ["H", "2i", 0.4613, 0.4985, 0.8885], ["H", "2i", 0.4762, 0.1417, 0.4433], ["O", "2i", 0.1729, 0.1604, 0.4749], ["O", "2i", 0.2109, 0.8159, 0.4139], ["F", "2i", 0.3809, 0.1072, 0.916]]}}, "measured": ["Measured at 100 K: a = 6.702 Å, b = 7.937 Å, c = 12.170 Å, α = 85.33°, β = 80.53° and γ = 82.52° (Chan et al., RSC Adv., 2017; COD 7228414). The relaxed volume is 4.3% smaller. In the measured cell, the relaxed fractional coordinates put every atom but H within 0.10 Å of its measured place, and every H within 0.23 Å. A measured place of H is often rough, above all where it was found with X-rays, which hardly see H and put it too near the atom that it is bonded to."], "notes_on_the_results": {"notes": ["DFT reaches this structure both by itself and after a learned potential has taken the relaxation's first steps. No distortion of lower symmetry was looked for, except any that an order of spins or orbitals brings, so the crystal may be unstable against one.", "The strongest bonds, judged by their lengths, form separate C₁₇H₁₃O₂F groups, and the shortest contact between those is H–O at 2.09 Å. Between atoms other than H it is O–O at 2.82 Å.", "No moments survive from a start with parallel spins.", "The band gap is indirect, from Γ to the zone-boundary point k = (0, 0.5, 0.5). The least direct gap lies at the zone-boundary point k = (0, 0.5, 0.5). Here k is in the reciprocal axes of the conventional cell."]}, "run_times": {"relaxation_and_ground_state": ["The learned potential PET-MAD, first guess at the structure, which DFT may not use (66 atoms): 62 s on 4 vCPUs (AMD EPYC).", "r²SCAN+rVV10 single point, 2 runs (66 atoms, 18 k-points, spin-polarised): 10 s each on 16 vCPUs (AMD EPYC).", "r²SCAN+rVV10 relaxation, 3 runs (66 atoms): from 21 s (12 k-points, 13 steps) to 43 s (72 k-points, 2 steps) on 16 vCPUs, summing to 93 s.", "r²SCAN+rVV10 single point with band energies, 3 runs (66 atoms, 18 k-points): from 10 s (bands at 15 k-points) to 35 s (bands at 104 k-points) on 16 vCPUs, summing to 77 s.", "Together these used 55 vCPU-minutes."]}}